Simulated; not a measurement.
{"reaction": "ZrCl3(acac) → ZrCl3 + acac", "what": "Loss of acac from (acetylacetonato)trichlorozirconium as a radical, in the gas", "ligands": {"acac": "acetylacetonato"}, "about": "Each species is calculated as one uncharged molecule in vacuum, in its lowest form found, whatever its form in a real solid, liquid or vapour. Molecules are chosen to fill series, and some have never been made.", "series": ["Loss of acac from MCl3(acac) as a radical, in the gas", "Loss of X from ZrCl3X as a radical, in the gas"], "method": {"program": "The DFT code, in Gaussian basis sets, with all electrons and scalar relativity (X2C).", "structures": "Shapes, conformers and spins were searched with the learned potential OrbMol-v2. The lowest few of each spin were then relaxed in PBE0-D3(BJ), which also gave the harmonic vibrations. That used x2c-TZVPPall on C and H, and the energies' basis on other atoms.", "energies": "Single points on those structures, each with a search for lower electronic states, in x2c-TZVPPall (quadruple zeta from K on) with added diffuse functions, and with no counterpoise correction. Open shells are unrestricted, and so is a singlet where that lowers it. Each species has the spin that is lowest in ωB97M-V, which is the main method. ωB97M(2) is a double hybrid. Its second-order term can fail badly for a partly filled d shell, above all in the first row.", "CCSD(T)": "On restricted Hartree–Fock orbitals, in x2c-TZVPPall, plus MP2's change on going to x2c-QZVPPall with added diffuse functions. Hf to Hg instead have cc-pwCVTZ-PP and cc-pwCVQZ-PP, with core potentials. The valence is correlated, with any shells just under it, and the rest is frozen. It isn't extrapolated to a complete basis.", "thermal_terms": "An ideal gas at 1 bar, of rigid rotors with PBE0-D3(BJ)'s unscaled harmonic vibrations. The entropy of modes under about 100 cm⁻¹ is damped by Grimme's formula. Only one conformer counts, so entropies and free energies of floppy molecules are rough. All the methods share these terms, and the spin–orbit shift.", "charges_and_bond_orders": "Intrinsic charges and spin populations come from the DFT code's own form of intrinsic atomic orbitals, and bond orders are Wiberg–Mayer indices in similar orbitals.", "spin_orbit_coupling": "Its shift is that of self-consistent two-component PBE0, in a triple-zeta basis with spin–orbit core potentials on heavy atoms. A light degenerate radical has its first-order lowering instead, and a free F, Cl or Br atom has its hydride's shift plus that lowering (an atom's from the DFT code's built-in PBE atom)."}, "check_against_measurements": "This reaction counts as unchecked, as the check had too few cases like it. On 30 measured transition metals' bond enthalpies (nearly all to F, Cl or methyl, and none of them to Zr or Hf), ωB97M-V is off by a mean of 18 kJ/mol (4.8%), and passes the marks that were set beforehand.", "check_of_the_search": "Of 139 random reactions that were searched again, with 2.5 times the effort and other random starts, 0 of 263 species and 2 of 32 saddles came out over 4 kJ/mol lower. The largest fall in a barrier was 41 kJ/mol (13%). The reaction enthalpies moved by a mean of 0.1 kJ/mol (0.04%). That leaves out 1 whose repeat hadn't ended.", "products_less_reactants": {"enthalpy_at_298_K_kJ_per_mol": {"ωB97M-V": 497.3, "PBE0-D3(BJ)": 489.9, "r²SCAN-D4": 493.9, "ωB97M(2)": 502.3, "CCSD(T)": 499.6}, "agreement": "The 5 values agree on its sign. They span 12 kJ/mol, or 2% of ωB97M-V's.", "its_parts_kJ_per_mol": {"ωB97M-V electronic energy": 507.9, "spin–orbit shift": -0.2, "PBE0-D3(BJ) zero-point energy": -11.8, "heating to 298 K": 1.4}, "PBE0-D3(BJ)_entropy_at_298_K_J_per_mol_K": 203, "ωB97M-V_Gibbs_energy_at_1_bar_kJ_per_mol": {"298 K": 437, "500 K": 395, "700 K": 354}, "D3(BJ)_dispersion's_part_of_PBE0's_value_kJ_per_mol": 17.6}, "the_broken_bond_in_PBE0-D3(BJ)": {"ligand": "acac", "binds": "by 2 of its 2 possible donor atoms", "distances_Å": {"Zr–O": [2.062, 2.127]}, "sum_of_those_bonds'_orders": 1.12, "ligand's_intrinsic_charge_e": -0.29, "ligand's_Bader_charge_e": -0.62, "electronic_energy_to_part_the_unrelaxed_fragments_kJ_per_mol": 606, "their_relaxation_afterwards_kJ_per_mol": {"the rest": -49, "the ligand": -57}}, "ceilings_on_the_rate": {"method": "A rough ceiling, as no path was searched: the equilibrium constant, times the rate at which the two products would rejoin if every collision of hard spheres 5 Å across did so, and at most kT/h. A barrier to rejoining, a change of spin or the need to line up makes the real rate lower, perhaps by powers of ten. It's the forward rate alone, in the high-pressure limit, so a small molecule at a reactor's pressure can be far slower, and a surface far faster. The rates aren't checked against measurements, and an error of 10 kJ/mol changes one 8-fold at 300 °C. The methods share their entropies, whose error can be tenfold too, and isn't in the spread.", "200 °C": {"log10_of_the_rate_per_s": {"ωB97M-V": -34.6, "PBE0-D3(BJ)": -33.7, "r²SCAN-D4": -34.2, "ωB97M(2)": -35.1, "CCSD(T)": -34.8}, "spread_across_methods_in_powers_of_ten": 1.4, "in_ωB97M-V": {"set_by": "the products' parting", "ΔH_kJ_per_mol": 496, "log10_of_the_prefactor_of_exp(−ΔH/RT)_per_s": 20.2}}, "300 °C": {"log10_of_the_rate_per_s": {"ωB97M-V": -25.0, "PBE0-D3(BJ)": -24.3, "r²SCAN-D4": -24.7, "ωB97M(2)": -25.5, "CCSD(T)": -25.2}, "spread_across_methods_in_powers_of_ten": 1.1, "in_ωB97M-V": {"set_by": "the products' parting", "ΔH_kJ_per_mol": 495, "log10_of_the_prefactor_of_exp(−ΔH/RT)_per_s": 20.1}}, "400 °C": {"log10_of_the_rate_per_s": {"ωB97M-V": -18.3, "PBE0-D3(BJ)": -17.7, "r²SCAN-D4": -18.0, "ωB97M(2)": -18.7, "CCSD(T)": -18.5}, "spread_across_methods_in_powers_of_ten": 1.0, "in_ωB97M-V": {"set_by": "the products' parting", "ΔH_kJ_per_mol": 493, "log10_of_the_prefactor_of_exp(−ΔH/RT)_per_s": 20.0}}}, "species": [{"species": "ZrCl3(acac)", "name": "(acetylacetonato)trichlorozirconium", "formula": "C5H7Cl3O2Zr", "spin": "singlet", "starts_relaxed": {"by the learned potential": 24, "by DFT, until clearly higher": 1}, "in_PBE0-D3(BJ)": {"bonds_to_the_centre": [{"ligand": "Cl", "count": 2, "distances_Å": {"Zr–Cl": 2.347}, "bond_order": 0.99, "relaxed_force_constant_N_per_m": 211, "ligand's_intrinsic_charge_e": -0.37}, {"ligand": "Cl", "count": 1, "distances_Å": {"Zr–Cl": 2.369}, "bond_order": 0.94, "relaxed_force_constant_N_per_m": 206, "ligand's_intrinsic_charge_e": -0.39}, {"ligand": "acac", "count": 1, "binds": "by 2 of its 2 possible donor atoms", "distances_Å": {"Zr–O": [2.062, 2.127]}, "sum_of_those_bonds'_orders": 1.12, "ligand's_intrinsic_charge_e": -0.29}], "angles_degrees": {"Cl–Zr–Cl": [99, 116], "Cl–Zr–O": [88, 89, 121, 165], "O–Zr–O": [77]}, "centre's_charge_e": {"intrinsic": 1.41, "Bader": 2.52}, "dipole_moment_D": 7.89, "highest_filled_level_eV": -8.01, "orbital_gap_eV": 5.31, "zero_point_energy_kJ_per_mol": 306.0, "entropy_at_298_K_J_per_mol_K": 512, "strongest_harmonic_infrared_bands_[cm⁻¹,km/mol]": [[375, 204], [409, 138], [1411, 134], [1588, 547], [1645, 682]], "atoms_Å": "Zr 0.000 0.000 0.000; Cl -1.802 -0.218 -1.488; Cl 1.970 0.913 -0.891; Cl -0.762 1.873 1.234; C 1.385 -4.139 -0.920; C 0.919 -3.037 -0.033; O 0.671 -1.929 -0.593; C 0.767 -3.234 1.345; C 0.332 -2.226 2.187; C 0.172 -2.447 3.650; O 0.037 -1.044 1.777; H 2.283 -3.812 -1.448; H 0.622 -4.328 -1.678; H 1.593 -5.055 -0.371; H 0.995 -4.202 1.764; H 0.790 -1.726 4.189; H -0.865 -2.245 3.929; H 0.441 -3.458 3.946"}}, {"species": "ZrCl3", "name": "zirconium trichloride", "formula": "Cl3Zr", "spin": "doublet", "⟨S²⟩_in_ωB97M-V": 0.751, "starts_relaxed": {"by the learned potential": 16, "by DFT, until clearly higher": 5}, "in_PBE0-D3(BJ)": {"bonds_to_the_centre": [{"ligand": "Cl", "count": 3, "distances_Å": {"Zr–Cl": 2.327}, "bond_order": 1.03, "relaxed_force_constant_N_per_m": 235, "ligand's_intrinsic_charge_e": -0.36}], "angles_degrees": {"Cl–Zr–Cl": [120]}, "centre's_charge_e": {"intrinsic": 1.07, "Bader": 1.92}, "centre's_intrinsic_spin_population": 1.05, "dipole_moment_D": 0.0, "highest_filled_level_eV": -6.25, "orbital_gap_eV": 3.61, "zero_point_energy_kJ_per_mol": 8.6, "entropy_at_298_K_J_per_mol_K": 342, "strongest_harmonic_infrared_bands_[cm⁻¹,km/mol]": [[423, 245]], "atoms_Å": "Zr 0.000 0.000 0.000; Cl 0.529 -2.262 0.126; Cl -2.108 0.664 -0.728; Cl 1.581 1.598 0.600"}}, {"species": "acac", "name": "the neutral radical of the acetylacetonato ligand", "formula": "C5H7O2", "smiles": "CC(=O)C=C(C)[O]", "spin": "doublet", "⟨S²⟩_in_ωB97M-V": 0.77}], "run_times": ["search over shapes, conformers and spins, with the learned potential OrbMol-v2, 3 runs (4 to 18 atoms): 11 to 101 s each on 4 vCPUs (AMD EPYC).", "PBE0-D3(BJ) relaxations and vibrations, in the DFT code (18 atoms): 384 s on 8 vCPUs (AMD EPYC).", "single points in four functionals, with PBE0's charges and bond orders, in the DFT code (18 atoms): 232 s on 8 vCPUs (AMD EPYC).", "PBE0-D3(BJ) relaxations and vibrations, in the DFT code, 2 runs (4 to 14 atoms): 62 to 356 s each on 4 vCPUs (AMD EPYC).", "single points in four functionals, with PBE0's charges and bond orders, in the DFT code, 2 runs (4 to 14 atoms): 59 to 60 s each on 4 vCPUs (AMD EPYC).", "PBE0 single points without and with spin–orbit coupling, in the DFT code (18 atoms): 44 s on 8 vCPUs (AMD EPYC).", "CCSD(T) in a triple-zeta basis, and MP2 in a quadruple-zeta one, in the DFT code (18 atoms): 32 s on one H200.", "PBE0 single points without and with spin–orbit coupling, in the DFT code, 2 runs (4 to 14 atoms): 27 to 97 s each on 4 vCPUs (AMD EPYC).", "CCSD(T) in a triple-zeta basis, and MP2 in a quadruple-zeta one, in the DFT code (4 atoms): 82 s on 8 vCPUs (AMD EPYC).", "CCSD(T) in a triple-zeta basis, and MP2 in a quadruple-zeta one, in the DFT code (14 atoms): 330 s on 16 vCPUs (AMD EPYC).", "PBE0-D3(BJ) single points of the two unrelaxed fragments, in the DFT code (4 atoms): 16 s on 8 vCPUs (AMD EPYC)."]}